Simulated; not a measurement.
{"formula": "ZnInAsTe", "space_group": "R3m", "property": "point defect", "of": {"defect": "F on Te's site"}, "method": {"name": "HSE06 supercell at one k-point, with the atoms held where r²SCAN+rVV10 left them after a search in PBEsol, and corrected for its size", "program": "VASP 6.6.1, with our DFT code for the band gap and the permittivities, and pydefect 0.10.1 for the correction", "known_error": "Twenty donors' levels were 0.13 eV from measured ones on average, but the eight deeper than 0.1 eV were 0.3 off and the worst 1.2."}, "notes": ["Charges from +1 to −3 were calculated, in a supercell of 48 atoms whose images lie 11.4 Å apart. There, at one mean-value k-point, away from Γ, VASP relaxed 20 defect structures with PBEsol, and then, with r²SCAN+rVV10, the best at each charge that the defect held. A relaxation stops, often at its first step in the second functional, once it is predicted to gain under 4 meV more in the first or 8 meV in the second, and that gain is counted. One that runs out of steps may have up to 50 meV left. The size correction (after Kumagai and Oba) uses a static permittivity of 12.9.", "Only the nearest neighbours are listed, so longer bonds may be left out.", "A shallow level's depth isn't the hybrid's own, since the model takes its mass and permittivity from the study in r²SCAN.", "The remaining notes are on the crystal's structure and ground state.", "Without spin–orbit coupling, a narrow gap in r²SCAN+rVV10 of a compound of Sb, Te, Hg or Tl can be too wide as well as too narrow.", "With spin–orbit coupling a gap in r²SCAN+rVV10 is usually too narrow, so it needn't be nearer the real one than the gap without."], "values": {"host_band_gap_eV": 1.01, "stable_charges": [1, 0], "transition_levels": [{"charges": "+1/0", "above_valence_band_eV": 1.01, "below_conduction_band_eV": 0.0, "kind": "shallow donor"}]}, "structure": {"cell": {"a": 4.303, "c": 21.095}, "sites": [["Zn", "3a", 0, 0, 0], ["In", "3a", 0, 0, 0.4875], ["As", "3a", 0, 0, 0.1149], ["Te", "3a", 0, 0, 0.6227]], "relaxed_in": "r²SCAN+rVV10", "starting_structure": "a calculated one, made by putting other elements into a structure from the Materials Project or the Crystallography Open Database and relaxing it with the learned potential PET-OMat"}, "ground_state": {"method": "r²SCAN+rVV10", "program": "our DFT code", "energy_above_hull_meV_per_atom": 10, "magnetic_order": "none"}, "notes_on_the_results": {"notes": ["VASP then ran HSE06 on three of the defect's structures and on the perfect cell, with the atoms held. Those are the states that were stable in r²SCAN or might become so, and the hybrid hasn't tested any other charge. The valence-band top is the perfect cell's highest level, moved by r²SCAN's step from its k-point to the true top, and the gap of 1.0 eV is HSE06's by our DFT code. These values leave out spin–orbit coupling, which narrows the ground state's gap by 0.19 eV.", "As the Fermi level rises through the gap, the defect's charge goes from +1 to 0. (+1/0) is shallow: no deeper state of its electron was found, and a hydrogen-like model with a calculated band mass of 0.079 free-electron masses binds it by under 0.01 eV. No negative state was found to be stable in the gap (though the crossing (+1/−1) lies only 0.16 eV inside the conduction band).", "Counting from the valence-band top, the study from r²SCAN+rVV10's energies, in the same gap, has (+1/−1) at 0.97 eV.", "At a charge of +1, it has 1 Zn at 2.02 Å and 1 In at 2.23 Å, where Te had 3 Zn at 2.65 Å and 1 In at 2.85 Å (of which 2 Zn are now 3.64 to 3.85 Å away), and lies 0.9 Å off the site."]}, "run_times": {"this_property": ["Our DFT code, r²SCAN single point, 2 runs (4 atoms): 5 s (108 k-points) and 6 s (392 k-points) on 4 vCPUs.", "Our DFT code, r²SCAN single point with band energies, 5 runs (4 atoms, 196 k-points): from 7 s (bands at 4 k-points) to 19 s (bands at 150 k-points) on 4 vCPUs, summing to 52 s.", "Our DFT code, HSE06 single point with band energies (4 atoms, 196 k-points, bands at 2 k-points): 53 s on 16 vCPUs (AMD EPYC).", "Our DFT code, r²SCAN DFPT Γ-point phonons, permittivity and Born charges with their ground state (4 atoms, 392 k-points, further k-points of its own for the field's response): 73 s on 16 vCPUs (AMD EPYC).", "pydefect, finite-size charge corrections, 26 runs: 2 to 3 s each on 4 vCPUs, summing to 54 s.", "Its runs, timed or not, include those on the perfect crystal, and the semilocal search for the defect's structures."]}}